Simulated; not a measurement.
{"formula": "NdCoC2", "space_group": "Cc", "property": "surface energy and work function", "of": {"face": "(0 0 1)", "terminations": ["Co, with C at 0.56 Å beneath it as cut", "Nd, with C at 0.53 Å beneath it as cut"]}, "method": {"name": "r²SCAN on a slab", "program": "our DFT code"}, "notes": ["The cut breaks 27.9 Nd–Co (3.01 to 3.04 Å), 14.0 Nd–C (2.72 to 2.75 Å) and 7.0 Co–C (1.93 Å) bonds per nm², for the two new faces together.", "The slab's two sides differ, so its energy and stress are their means, and any pair of numbers is in the order of the terminations.", "The slab is bare and stoichiometric. A learned potential (PET-OMat) chose its cut and starting positions, from which r²SCAN relaxed it, with its middle held.", "The remaining notes are on the crystal's structure and ground state.", "Nd is calculated as trivalent, with its 4f electrons held in the core, so their moment and levels are left out. Its PAW file is pslibrary's, regenerated with an added f projector that was set by agreement with VASP."], "caution": "Some of these results are doubtful; see the notes after them.", "values": {"mean_surface_energy_J_per_m2": null, "work_function_eV": null}, "structure": {"cell": {"a": 5.352, "b": 5.358, "c": 7.361, "beta": 101.84}, "sites": [["Nd", "4a", 0, 0.0731, 0], ["Co", "4a", 0.0567, 0.4293, 0.6949], ["C", "4a", 0.3295, 0.1803, 0.7731], ["C", "4a", 0.4828, 0.0757, 0.9268]], "relaxed_in": "r²SCAN", "starting_structure": "a calculated one from the Materials Project", "slab": {"atoms": 32, "thickness_A": 14.4, "surface_cell": {"a": 5.36, "b": 5.35, "gamma": 90.0}}}, "ground_state": {"method": "r²SCAN", "program": "our DFT code", "energy_above_hull_meV_per_atom": 0, "magnetic_order_without_4f_moments": "antiferromagnetic", "kind_of_order_is_decided_in_this_method": false}, "notes_on_the_results": {"notes": ["Those differ slightly, which adds to the error of any difference between the runs, and can by itself fail a check.", "The slab, or the cell that it's set against, may not have kept the crystal's state of spins and orbitals. So its figures are unreliable, and none is given as a value.", "The remaining notes are on the crystal's structure and ground state.", "The magnetic order is undecided, since the lowest states are too close to rank with confidence. Only some starts reach its moments, and DFT often gives such a metal moments that the real one lacks, so this one's may not be real. In the real crystal, ordered 4f spins can induce such weak moments, and set their order."], "on_the_method": {"known_error": "None applies, since it gives no value."}}, "run_times": {"this_property": ["The learned potential PET-OMat, first guess at the structure, which DFT may not use (16 atoms): 8 s on 4 vCPUs (AMD EPYC).", "The learned potential PET-OMat, screening and relaxations of candidate slabs, 4 runs (at most 96 atoms): from 91 s (1 face) to 5.6 min (13 faces) on 16 vCPUs (AMD EPYC), summing to 12 min.", "Our DFT code, r²SCAN relaxation in a fixed cell, 4 runs (spin-polarised, cell with vacuum): from 5.3 min (32 atoms, 35 k-points, 5 steps) to 11 min (48 atoms, 25 k-points, 6 steps) on 16 vCPUs, summing to 31 min.", "Our DFT code, r²SCAN single point, 9 runs (spin-polarised): from 36 s (16 atoms, 1,144 k-points) to 40 min (64 atoms, 64 k-points, cell with vacuum) on 16 vCPUs, summing to 2.0 h.", "Our DFT code, r²SCAN relaxation in a fixed cell (64 atoms, 25 k-points, spin-polarised, cell with vacuum, 8 steps): 2.9 h on 16 vCPUs (Intel Xeon).", "Together these used 89 vCPU-hours.", "These runs were for 5 cuts of its faces together."]}}